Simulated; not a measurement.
{"formula": "CsRb2VCl6", "space_group": "P2_1/m", "property": "orbital make-up of the electronic states", "method": {"name": "r²SCAN+U+rVV10 (U = 1 eV on V), with Löwdin's projections of the states", "program": "our DFT code", "known_error": "In our tests on eleven compounds of Cr to Ni, VASP's U, which acts on other orbitals than our DFT code's, gave the d states 1 to 9 points more of the valence edge, in one made the lowest empty state another band's, and moved the d states' centre up by up to 0.4 eV and the anion's p down by up to 0.6 in the five where those were compared, while another choice of orbitals often changes a share by 10 to 60% of itself."}, "notes": ["Our DFT code projects the states on free atoms' orbitals, made orthogonal by Löwdin's method, and our own script averages over energy, so counts and shares are approximate.", "A shell's centre is the mean energy of the middle 80% of its filled states, over all its element's atoms, and its marks are the means around their 10% and 90% points. Its count includes its share of the bonds, so a formally empty shell has one too.", "Energies are from the valence-band top, and states are counted down to −17 eV. A shell may have gaps between its marks, so its centre is a mean and needn't be a level. Weight in a distant band can pull a mark far out, and the centre too.", "The U lowers the filled states of the shell that it acts on and raises the empty ones, so these figures depend on its size.", "The shares of the highest filled and the lowest empty state are means over any states that are degenerate with them. Those within 0.3 eV can differ, since a flatter band nearby can outweigh that state.", "The rest of the states lies in shells that aren't named, such as most elements' outer s, or in no orbital, as between the atoms. Most metals' empty p shells aren't projected on, so their neighbours' counts and shares take in part of that weight.", "The empty d shell of Cs isn't projected on, so the other atoms' shares take in part of that weight.", "These states are calculated without spin–orbit coupling, which would split Cs 5p and Rb 4p.", "The remaining notes are on the crystal's structure and ground state.", "In our tests on five chlorides and bromides, the gap in r²SCAN with a U was up to 1.5 eV too narrow.", "r²SCAN+U+rVV10 can choose the wrong magnetic order, or give one to a crystal that really has none.", "With a U, an order of the d orbitals can distort a crystal far more than it really does."], "caution": "The crystal's structure or ground state is in some doubt; see the notes after the results.", "structure": {"cell": {"a": 9.075, "b": 7.066, "c": 10.812, "beta": 90.61}, "sites": [["Cs", "2e", 0.1662, 0.25, 0.2473], ["Rb", "2e", 0.6606, 0.25, 0.0421], ["Rb", "2e", 0.6634, 0.25, 0.4608], ["V", "2e", 0.3238, 0.25, 0.7479], ["Cl", "2e", 0.3172, 0.25, 0.97], ["Cl", "2e", 0.3199, 0.25, 0.5265], ["Cl", "4f", 0.1435, 0.0058, 0.7476], ["Cl", "4f", 0.4818, 0.5171, 0.2499]], "relaxed_in": "r²SCAN+U+rVV10 (U = 1 eV on V)", "starting_structure": "a calculated one from the Alexandria database"}, "values": {"filled_shells": {"Cs 5p": {"electrons_per_atom": 6.0, "centre_eV": -7.25, "lower_mark_eV": -7.3, "upper_mark_eV": -6.8}, "Rb 4p": {"electrons_per_atom": 6.0, "centre_eV": -9.63, "lower_mark_eV": -9.7, "upper_mark_eV": -9.6}, "V 3d": {"electrons_per_atom": 3.4, "centre_eV": -1.78, "lower_mark_eV": -4.5, "upper_mark_eV": 0.0}, "Cl 3p": {"electrons_per_atom": 5.6, "centre_eV": -2.1, "lower_mark_eV": -3.3, "upper_mark_eV": -1.1}}, "shares_within_0.3_eV_of_the_valence_band_top_percent": {"V 3d": 68, "Cl 3p": 30, "the rest": 2}, "shares_within_0.3_eV_of_the_conduction_band_bottom_percent": {"V 3d": 86, "Cl 3p": 12, "the rest": 2}, "shares_of_the_highest_filled_state_percent": {"V 3d": 67, "Cl 3p": 31, "the rest": 2}, "shares_of_the_lowest_empty_state_percent": {"V 3d": 86, "Cl 3p": 11, "the rest": 3}}, "ground_state": {"method": "r²SCAN+U+rVV10", "program": "our DFT code", "energy_above_hull_meV_per_atom": 58, "magnetic_order": "antiferromagnetic", "kind_of_order_is_decided_in_this_method": false}, "notes_on_the_results": {"notes": ["The highest energy at which Cs 5p holds most of the states is −7.21 eV, and the next band begins 3.00 eV above that. The highest energy at which Rb 4p holds most of the states is −9.56 eV, and the next band begins 2.25 eV above that.", "The remaining notes are on the crystal's structure and ground state.", "The crystal's relaxation began in space group Pmmn with 20 atoms in the primitive cell, and didn't keep that symmetry.", "The magnetic order is undecided, since the lowest states are too close to rank with confidence. The spins lie 7.1 Å or more apart and hardly couple, so they would be paramagnetic at all but the lowest temperatures.", "The electrons with a U may settle in several states, and this is the lowest that a search found in this cell."]}, "run_times": {"this_property": ["Our DFT code, r²SCAN+U+rVV10 single point with density of states (20 atoms, 36 k-points, 240-point k-mesh for the density of states, spin-polarised): 7.9 min on 16 vCPUs (Intel Xeon)."]}}